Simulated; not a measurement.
{"material": "amorphous Hf₇₃Sr₂₂Al₅ oxide", "family": "amorphous high-κ oxides", "design": {"base": "Hf", "second": "Sr", "second_percent": 22, "third": "Al", "third_percent": 5, "fourth": null, "fourth_percent": 0, "nitrogen": 0}, "nominal_atomic_percent": {"Al": 1.81, "Hf": 26.5, "O": 63.7, "Sr": 7.99}, "method": "One cell of this glass, which learned potentials quenched from the melt and DFT then relaxed. One cell's values scatter about the glass's. Springs kept the hot anions from pairing. So fast a quench leaves more disorder than a real glass has, and the composition may really crystallise or unmix. VASP then calculated the cells in r²SCAN+rVV10 at one k-point, without spin. A cell counts as relaxed if no force is over 0.15 eV/Å. A learned potential proposes how the ions follow a strain or a field, and directions in which it slides are pinned. That can leave one cell's modulus a fifth too high. The moduli are Voigt's averages, an upper bound. Neighbours are counted within 1.32 times the cation's usual distance to its three nearest anions, and their means are over the cations. The mean bond length averages each kind of bond's median. The formation energy is from the elements' crystals and molecules, whose runs had their own cutoff and k-meshes, with no correction. The electrons' responses are plain r²SCAN's. The spectrum is of independent electrons on a finer mesh, with the empty bands raised by HSE06's shift. Tauc's line is fitted where α is 30,000 to 200,000 per cm, and no gap is given where it ends well below the cells' lowest transitions. The index is at 633 nm, from ε∞ in a finite field, with that spectrum's dispersion.", "check_against_measurements": {"summary": "Against measurements on dense films and bulk glasses of oxides and oxynitrides, this method's mean error, and its root-mean-square error in a change, were: density 1% low and 5% (45 cases); Young's modulus 18% low and 21% (29 cases); index 1% high and 3% (34 cases); dielectric constant κ 3% low and 37% (76 cases); Tauc gap 13% low and 23% (31 cases, and 1 with no value). Over amorphous materials of all sorts, they were 1% high and 2% for 50 bond lengths, and 1% high and 13% for 53 coordination numbers. No formation energy or thermal conductivity was compared.", "properties": {"density": {"bar": "met", "least_change_taken_as_resolved": "12%"}, "Young's modulus": {"bar": "missed, with an error in a change of 21% (23% among films), against a bar of 11% and 64% for predicting no change", "least_change_taken_as_resolved": "26%"}, "refractive index": {"bar": "missed, with an error in a change of 4.1% among films, against a bar of 3.5% and 19% for predicting no change", "least_change_taken_as_resolved": "7%"}, "dielectric constant κ": {"bar": "missed, with an error in a change of 37% (45% among films), against a bar of 15% and 90% for predicting no change", "least_change_taken_as_resolved": "57%"}, "Tauc gap": {"bar": "missed, with an error in a change of 23%, against a bar of 9% and 39% for predicting no change", "least_change_taken_as_resolved": "26%"}, "mean bond length": {"bar": "missed, with an error in a change of 2.7% among films, against a bar of 2% and 22% for predicting no change", "least_change_taken_as_resolved": "4%"}, "mean coordination number": {"bar": "missed, with an error in a change of 13% (15% among films), against a bar of 10% and 69% for predicting no change", "least_change_taken_as_resolved": "17%"}}}, "atoms_in_the_cell": {"Al": 2, "Hf": 27, "O": 65, "Sr": 8}, "density_g_per_cm3": 7.748, "youngs_modulus_gpa": 119.273, "mean_coordination": 6.108, "mean_bond_length_angstrom": 2.206, "formation_energy_ev_per_atom": -3.635, "static_dielectric_constant": 16.308, "refractive_index": 1.965, "tauc_gap_ev": 5.601, "bulk_modulus_gpa": 97.342, "shear_modulus_gpa": 46.023, "electronic_dielectric_constant": 3.755, "hse06_gap_between_levels_at_gamma_ev": 5.228, "failures": [], "structure_from_the_learned_potential": {"cubic_cell_side_angstrom": 11.246, "positions_angstrom": {"Al": [[1.714, 1.83, 4.828], [0.569, 2.162, 1.869]], "Hf": [[5.003, 9.237, 1.727], [7.275, 1.878, 6.769], [7.173, 6.026, 6.144], [3.341, 0.524, 8.033], [0.989, 9.468, 1.719], [0.697, 0.548, 10.59], [10.958, 3.655, 10.447], [8.526, 9.399, 7.271], [7.406, 4.078, 9.444], [9.53, 3.55, 4.433], [1.779, 6.387, 8.842], [10.399, 8.822, 10.352], [2.524, 8.513, 4.387], [4.681, 8.275, 7.382], [4.932, 5.974, 10.668], [6.702, 7.094, 3.076], [10.847, 10.37, 4.615], [3.139, 0.404, 2.839], [4.568, 4.138, 7.305], [3.221, 3.444, 1.546], [8.754, 6.21, 0.554], [8.779, 10.004, 2.068], [1.51, 4.778, 5.914], [0.882, 9.316, 7.45], [4.114, 5.864, 4.378], [9.837, 6.14, 8.228], [8.783, 2.423, 1.473]], "O": [[7.589, 3.05, 11.239], [6.036, 5.416, 3.958], [7.108, 5.727, 10.856], [1.416, 0.574, 1.345], [9.492, 4.133, 9.139], [3.323, 4.981, 2.732], [2.538, 8.177, 8.03], [2.654, 0.422, 9.911], [0.311, 10.294, 9.284], [1.357, 3.45, 0.769], [3.934, 9.094, 5.706], [0.169, 0.957, 4.824], [5.52, 7.301, 0.99], [0.052, 7.78, 8.611], [1.901, 2.367, 3.093], [6.093, 1.272, 5.413], [8.482, 6.484, 2.497], [0.449, 2.106, 9.366], [8.872, 9.526, 9.154], [5.455, 4.725, 9.061], [0.87, 8.241, 0.088], [10.553, 9.19, 2.878], [8.9, 10.533, 4.066], [10.651, 10.385, 0.499], [1.539, 7.783, 2.738], [2.958, 6.498, 10.501], [3.225, 0.979, 4.721], [0.297, 5.558, 7.299], [9.869, 4.578, 0.755], [3.626, 4.17, 5.397], [4.207, 2.272, 7.794], [6.967, 2.279, 8.736], [9.051, 2.494, 6.027], [4.836, 10.675, 3.098], [3.047, 9.742, 1.413], [6.977, 9.124, 2.512], [8.111, 0.539, 1.408], [5.496, 10.12, 0.054], [5.067, 6.379, 6.386], [0.564, 5.372, 10.047], [1.367, 2.833, 6.207], [2.792, 5.114, 7.741], [6.396, 3.949, 6.396], [10.362, 10.166, 6.62], [8.886, 8.432, 0.619], [9.507, 6.91, 10.063], [10.583, 1.914, 0.403], [8.655, 5.192, 5.13], [4.329, 1.828, 1.856], [6.661, 8.617, 7.302], [7.833, 5.646, 8.03], [0.013, 4.723, 4.544], [4.496, 10.223, 8.248], [4.399, 4.192, 0.217], [7.308, 7.664, 4.834], [2.353, 6.583, 5.115], [7.968, 3.162, 3.138], [10.404, 2.548, 2.823], [7.859, 11.225, 6.986], [4.992, 7.529, 9.292], [1.734, 11.101, 7.125], [0.764, 8.718, 5.474], [9.2, 7.436, 6.787], [4.484, 7.727, 3.439], [1.644, 10.283, 3.606]], "Sr": [[5.873, 1.287, 11.003], [6.933, 8.571, 10.145], [10.851, 1.383, 7.231], [1.432, 6.083, 1.113], [10.157, 6.988, 4.458], [3.273, 9.198, 10.247], [6.3, 10.217, 4.927], [5.646, 2.906, 3.931]]}}, "structure_relaxed_by_dft": {"cubic_cell_side_angstrom": 11.233, "positions_angstrom": {"Al": [[1.714, 1.839, 4.825], [0.57, 2.167, 1.858]], "Hf": [[4.987, 9.213, 1.738], [7.261, 1.884, 6.755], [7.181, 6.042, 6.129], [3.339, 0.533, 8.022], [0.97, 9.444, 1.719], [0.694, 0.546, 10.58], [10.937, 3.646, 10.426], [8.512, 9.382, 7.255], [7.398, 4.082, 9.421], [9.524, 3.544, 4.428], [1.773, 6.384, 8.834], [10.375, 8.808, 10.341], [2.523, 8.502, 4.385], [4.671, 8.24, 7.373], [4.928, 5.959, 10.662], [6.713, 7.092, 3.07], [10.834, 10.368, 4.612], [3.126, 0.399, 2.837], [4.572, 4.147, 7.297], [3.221, 3.425, 1.52], [8.743, 6.205, 0.553], [8.764, 10.003, 2.068], [1.53, 4.77, 5.915], [0.871, 9.303, 7.45], [4.118, 5.859, 4.369], [9.831, 6.123, 8.22], [8.774, 2.441, 1.468]], "O": [[7.579, 3.063, 11.224], [6.057, 5.433, 3.998], [7.097, 5.718, 10.847], [1.416, 0.577, 1.345], [9.485, 4.122, 9.098], [3.366, 4.96, 2.714], [2.534, 8.162, 8.017], [2.651, 0.424, 9.903], [0.301, 10.278, 9.277], [1.35, 3.447, 0.745], [3.94, 9.072, 5.694], [0.167, 0.972, 4.814], [5.519, 7.28, 1.004], [0.049, 7.769, 8.611], [1.906, 2.364, 3.082], [6.076, 1.28, 5.394], [8.494, 6.483, 2.5], [0.436, 2.096, 9.35], [8.862, 9.526, 9.14], [5.451, 4.73, 9.048], [0.859, 8.217, 0.092], [10.527, 9.174, 2.885], [8.891, 10.564, 4.05], [10.634, 10.371, 0.511], [1.511, 7.755, 2.748], [2.947, 6.479, 10.498], [3.218, 0.973, 4.724], [0.304, 5.576, 7.274], [9.843, 4.551, 0.746], [3.62, 4.165, 5.387], [4.22, 2.278, 7.798], [6.974, 2.272, 8.729], [9.043, 2.494, 6.026], [4.817, 10.651, 3.104], [3.029, 9.709, 1.416], [6.968, 9.121, 2.508], [8.106, 0.549, 1.4], [5.471, 10.09, 0.05], [5.058, 6.36, 6.391], [0.531, 5.375, 10.023], [1.37, 2.823, 6.221], [2.792, 5.108, 7.733], [6.403, 3.942, 6.396], [10.344, 10.156, 6.613], [8.877, 8.415, 0.622], [9.472, 6.906, 10.042], [10.567, 1.905, 0.403], [8.677, 5.197, 5.139], [4.328, 1.813, 1.841], [6.648, 8.592, 7.308], [7.818, 5.656, 8.025], [0.04, 4.705, 4.535], [4.483, 10.21, 8.23], [4.401, 4.156, 0.184], [7.311, 7.685, 4.83], [2.356, 6.573, 5.112], [7.958, 3.165, 3.145], [10.402, 2.575, 2.81], [7.834, 11.207, 6.958], [4.971, 7.514, 9.289], [1.73, 11.08, 7.125], [0.766, 8.711, 5.477], [9.19, 7.43, 6.776], [4.464, 7.717, 3.429], [1.632, 10.264, 3.602]], "Sr": [[5.867, 1.282, 10.981], [6.918, 8.559, 10.121], [10.826, 1.38, 7.229], [1.408, 6.059, 1.126], [10.206, 6.971, 4.453], [3.282, 9.191, 10.239], [6.288, 10.219, 4.928], [5.628, 2.906, 3.918]]}}, "run_times": ["melt and quench on the learned potential PET-MAD-S 1.6 (with VASP's single points, to correct its pressure), 6 runs (99 to 102 atoms): 6,106 to 14,459 s each on 4 vCPUs (AMD EPYC).", "r²SCAN+rVV10 relaxation in VASP, 6 runs (99 to 102 atoms): 452 to 4,365 s each on 16 vCPUs (AMD EPYC, Intel Xeon).", "r²SCAN response to a field in VASP, 4 runs (99 to 102 atoms): 1,692 to 2,091 s each on 16 vCPUs (AMD EPYC).", "r²SCAN+rVV10 force constants in VASP, 4 runs (99 to 102 atoms): 936 to 2,109 s each on 16 vCPUs (AMD EPYC, Intel Xeon).", "r²SCAN+rVV10 elastic constants in VASP, 5 runs (99 to 102 atoms): 1,447 to 2,730 s each on 16 vCPUs (AMD EPYC).", "HSE06 levels in VASP, 4 runs (99 to 102 atoms): 351 to 471 s each on 16 vCPUs (AMD EPYC).", "r²SCAN optical spectrum in VASP, 4 runs (99 to 102 atoms): 690 to 876 s each on 16 vCPUs (AMD EPYC).", "r²SCAN+rVV10 elastic constants in VASP, with no result: 2,221 s on 16 vCPUs (AMD EPYC)."]}